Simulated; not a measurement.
{"formula": "Ti(SO4)2", "space_group": "R3", "property": "Bader charges", "method": {"name": "r²SCAN, with Bader's analysis of the density", "program": "our DFT code", "known_error": "In our tests on over 100 crystals, our DFT code's and VASP's mean charges of an element differed by 0.01 e in the median, and by about 0.3 e at most, in perchlorates, where our DFT code's match a calculation with all the electrons."}, "notes": ["A Bader charge is not an oxidation state: in a salt it's usually smaller, and in an alloy it also counts how the atoms share the space.", "Our own script averages the atoms' charges, and gives any maximum of the density on a bond between two like atoms of a non-metal or metalloid to those atoms.", "The remaining notes are on the crystal's structure and ground state.", "The gap in r²SCAN is typically 20 to 30% too narrow, by our tests."], "caution": "The crystal's structure or ground state is in some doubt; see the notes after the results.", "values": {"mean_charges_e": {"Ti": 2.45, "S": 4.1, "O": -1.33}, "mean_basin_volumes_Å3": {"Ti": 6.9, "S": 3.6, "O": 15.8}}, "structure": {"cell": {"a": 8.34, "c": 22.113}, "sites": [["Ti", "3a", 0, 0, 0], ["Ti", "3a", 0, 0, 0.2105], ["Ti", "3a", 0, 0, 0.4967], ["S", "9b", 0.0109, 0.2835, 0.1045], ["S", "9b", 0.0491, 0.6706, 0.272], ["O", "9b", 0.0066, 0.1866, 0.4425], ["O", "9b", 0.0214, 0.8193, 0.5482], ["O", "9b", 0.052, 0.2055, 0.1595], ["O", "9b", 0.0753, 0.2178, 0.0513], ["O", "9b", 0.082, 0.5091, 0.4341], ["O", "9b", 0.1571, 0.7031, 0.9234], ["O", "9b", 0.1773, 0.7477, 0.3201], ["O", "9b", 0.1847, 0.7375, 0.6179]], "relaxed_in": "r²SCAN", "starting_structure": "a calculated one from the Materials Project"}, "ground_state": {"method": "r²SCAN", "program": "our DFT code", "energy_above_hull_meV_per_atom": 13, "magnetic_order": "none"}, "notes_on_the_results": {"notes": ["The basins leave out 5% of the cell, where the density is under 0.001 electrons per bohr³.", "The remaining notes are on the crystal's structure and ground state.", "The crystal lies 13 meV per atom above another structure of this formula, one from our own calculations in space group P-3."]}, "run_times": {"this_property": ["Our DFT code, r²SCAN single point with Bader charges (33 atoms, 98 k-points): 34 s on 16 vCPUs (AMD EPYC)."]}}